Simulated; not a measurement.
{"formula": "Cs2KCoF6", "space_group": "Immm", "property": "magnetic ground state among collinear orders", "method": {"name": "r²SCAN+U (U = 2.3 eV on Co)", "program": "dft", "known_error": "On oxides and halides with a U in our tests, it told rightly whether a magnet has a net moment or is an antiferromagnet in 158 of 184, missed measured ordered moments by 0.3 μB on average, and gave an order to 10 of 11 that really have none. Its competing phases and elements may have used one too. Put on one zero, their energies agreed within 0.13 meV per atom in nine of ten, but about one magnetic run in fifty ended in another state."}, "notes": ["The moments are spins alone, and a site's is that within a sphere whose radius is about 0.4 of its atom's shortest bond.", "A label such as F2 counts that element's sites, in the structure's order.", "In our tests on five chlorides and bromides, the gap in r²SCAN with a U was up to 1.5 eV too narrow. We have tested no fluoride, whose gap may be several eV too narrow.", "With a U, an order of the d orbitals can distort a crystal far more than it really does."], "caution": "Some of these results are doubtful; see the notes after them.", "structure": {"cell": {"a": 6.325, "b": 6.371, "c": 9.047}, "sites": [["Cs", "4i", 0, 0, 0.2508], ["K", "2b", 0, 0.5, 0.5], ["Co", "2d", 0.5, 0, 0.5], ["F", "4j", 0.5, 0, 0.2841], ["F", "8n", 0.211, 0.2843, 0]], "relaxed_in": "r²SCAN+U (U = 2.3 eV on Co)", "starting_structure": "a calculated one from the Materials Project"}, "values": {"magnetic_order": "antiferromagnetic", "kind_of_order_is_decided_in_this_method": false, "net_moment_μB_per_formula_unit": 0.0, "site_moments_μB": {"Co": [3.16, -3.16], "F2": [0.11, -0.11], "F1": [0.09, -0.09]}}, "ground_state": {"method": "r²SCAN+U", "program": "dft", "energy_above_hull_meV_per_atom": 0}, "notes_on_the_results": {"notes": ["The lowest orders that were compared lie within 1 meV per magnetic atom of each other, so in this method the crystal would order only below about 10 K, if at all, unless other pairs of spins couple more strongly.", "The crystal's structure is within 0.1 Å of space group Fm-3m.", "The crystal's relaxation began in space group Fm-3m with 10 atoms in the primitive cell, and didn't keep that symmetry.", "The magnetic order is undecided, since the lowest states are too close to rank with confidence. One of them has a net moment of 4.0 μB per formula unit, and the values are for another. Spins are opposed in all of the Co–Co pairs at 6.32 Å and in 2/5 at 6.37 Å. The spins form alternating (1 0 −1) layers, 5.2 Å apart. In the usual cubic axes of the undistorted crystal, they are (111) layers.", "This is the lowest state found from four collinear starts. With the two compared states relaxed and with the full k-points, this state lies 0.3 meV per Co below parallel spins.", "The electrons with a U may settle in several states, and this is the lowest that a search found in this cell. The orbitals with a U have less symmetry than the starting structure, and the atoms were free to follow."]}}